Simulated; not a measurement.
{"formula": "CaMg15", "space_group": "P-6m2", "property": "electric field gradients and quadrupole couplings", "method": {"name": "r²SCAN", "program": "dft", "known_error": "In our tests on 74 crystals, 83 quadrupole couplings of various elements lay typically 10% from the measured ones, and within 25% four times in five, though small ones can be far off."}, "notes": ["The gradients are for atoms at rest. Vzz is the tensor's principal value of largest size. A coupling is the size of eQVzz/h, for the isotope's tabulated quadrupole moment Q (Stone, IAEA, INDC(NDS)-0833, 2021). A site's number counts its element's sites in the structure's order."], "caution": "Some of these results are doubtful; see the notes after them.", "values": {"sites": {"Ca": {"Vzz_1e21_V_per_m2": 0.77, "asymmetry": 0.0, "isotope": "43Ca", "quadrupole_coupling_size_MHz": 0.76, "highest_NQR_line_MHz": 0.163}, "Mg1": {"Vzz_1e21_V_per_m2": 0.16, "asymmetry": 0.0, "Vzz_axis": "along c", "isotope": "25Mg", "quadrupole_coupling_size_MHz": 0.776, "highest_NQR_line_MHz": 0.233}, "Mg2": {"Vzz_1e21_V_per_m2": -0.11, "asymmetry": 0.0, "Vzz_axis": "along c", "isotope": "25Mg", "quadrupole_coupling_size_MHz": 0.522, "highest_NQR_line_MHz": 0.157}, "Mg3": {"Vzz_1e21_V_per_m2": -0.35, "asymmetry": 0.03, "Vzz_axis": "at right angles to c (towards a neighbouring Ca)", "isotope": "25Mg", "quadrupole_coupling_size_MHz": 1.7, "highest_NQR_line_MHz": 0.509}, "Mg4": {"Vzz_1e21_V_per_m2": 0.23, "asymmetry": 0.36, "Vzz_axis": "at right angles to c", "isotope": "25Mg", "quadrupole_coupling_size_MHz": 1.09, "highest_NQR_line_MHz": 0.319}, "Mg5": {"Vzz_1e21_V_per_m2": -0.19, "asymmetry": 0.37, "Vzz_axis": "towards a neighbouring Ca", "isotope": "25Mg", "quadrupole_coupling_size_MHz": 0.922, "highest_NQR_line_MHz": 0.27}}}, "structure": {"cell": {"a": 6.486, "c": 10.42}, "sites": [["Ca", "1a", 0, 0, 0], ["Mg", "1b", 0, 0, 0.5], ["Mg", "2h", "1/3", "2/3", 0.2438], ["Mg", "3j", 0.5044, 0.4956, 0], ["Mg", "3k", 0.4983, 0.5017, 0.5], ["Mg", "6n", 0.8317, 0.1683, 0.2572]], "relaxed_in": "r²SCAN", "starting_structure": "a calculated one from the Materials Project"}, "ground_state": {"method": "r²SCAN", "program": "dft", "energy_above_hull_meV_per_atom": 37, "magnetic_order": "none"}, "notes_on_the_results": {"notes": ["At Mg1, a coarser mesh of k-points changes the gradient by 20%.", "At Mg2, a coarser mesh of k-points changes the gradient by 30%.", "At Mg3, a coarser mesh of k-points changes the gradient by 5%.", "At Mg4, a coarser mesh of k-points changes the gradient by 22%.", "At Mg5, a coarser mesh of k-points changes the gradient by 11%.", "At Ca, a coarser mesh of k-points may change the gradient by up to a quarter, or by 0.04 × 10²¹ V/m² where it is small."]}, "run_times": {"this_property": ["r²SCAN single point with electric field gradients (16 atoms, 600 k-points): 15 s on 16 vCPUs (AMD EPYC).", "r²SCAN single point with electric field gradients (16 atoms, 320 k-points): 21 s on 4 vCPUs (AMD EPYC).", "Together these used 5.4 vCPU-minutes."]}}